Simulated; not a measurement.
{"formula": "InGa3N4", "space_group": "Cm", "property": "point defect", "of": {"defect": "Si on Ga's site", "site": ["Ga", "2a", 0.4981, 0, 0.5038]}, "method": {"name": "HSE06 supercell at one k-point, with the atoms held where r²SCAN left them after a search in PBEsol, and corrected for its size", "program": "VASP 6.6.1, with our DFT code for the band gap and the permittivities, and pydefect 0.10.1 for the correction", "known_error": "Twenty donors' levels were 0.13 eV from measured ones on average, but the eight deeper than 0.1 eV were 0.3 off and the worst 1.2."}, "notes": ["A DX centre isn't ruled out, since the search has missed that deep state of charge −1 in other such donors. Only the nearest neighbours are listed, so longer bonds may be left out.", "A shallow level's depth isn't the hybrid's own, since the model takes its mass and permittivity from the study in r²SCAN.", "The remaining notes are on the crystal's structure and ground state.", "The gap in r²SCAN is typically 20 to 30% too narrow, by our tests."], "caution": "Some of these results are doubtful; see the notes after them.", "structure": {"cell": {"a": 12.063, "b": 3.266, "c": 5.681, "beta": 117.8}, "sites": [["In", "2a", 0, 0, 0], ["Ga", "2a", 0.2459, 0, 0.5812], ["Ga", "2a", 0.4981, 0, 0.5038], ["Ga", "2a", 0.7542, 0, 0.0913], ["N", "2a", 0.1994, 0, 0.1997], ["N", "2a", 0.4265, 0, 0.7427], ["N", "2a", 0.6864, 0, 0.6925], ["N", "2a", 0.9374, 0, 0.2919]], "relaxed_in": "r²SCAN", "starting_structure": "an ordered model of a disordered alloy, made by putting other elements into a structure from the Materials Project or the Crystallography Open Database and relaxing it with the learned potential PET-OMat"}, "values": {"host_band_gap_eV": 2.18, "stable_charges": [1, 0], "transition_levels": [{"charges": "+1/0", "above_valence_band_eV": 2.16, "below_conduction_band_eV": 0.02, "kind": "shallow donor"}]}, "ground_state": {"method": "r²SCAN", "program": "our DFT code", "energy_above_hull_meV_per_atom": 55, "magnetic_order": "none"}, "notes_on_the_results": {"notes": ["Charges from +1 to −1 were calculated, in a supercell of 72 atoms whose images lie 9.8 Å apart. There, at one mean-value k-point, away from Γ, VASP relaxed ten defect structures with PBEsol, and then, with r²SCAN, the best at each charge that the defect held. A relaxation stops, often at its first step in the second functional, once it is predicted to gain under 4 meV more in the first or 8 meV in the second, and that gain is counted. One that runs out of steps may have up to 50 meV left. The size correction (after Kumagai and Oba) uses a static permittivity of 10.6 to 11.5 by axis. Of three sites it is on the one that is lowest at a charge of +1, by 0.27 and 0.31 eV in PBEsol. Its other charges were started only there, and on another site its levels may differ.", "VASP then ran HSE06 on two of the defect's structures and on the perfect cell, with the atoms held. Those are the states that were stable in r²SCAN or might become so, and the hybrid hasn't tested any other charge. The valence-band top is the perfect cell's highest level, moved by r²SCAN's step from its k-point to the true top, and the gap of 2.2 eV is HSE06's by our DFT code.", "As the Fermi level rises through the gap, the defect's charge goes from +1 to 0. (+1/0) is shallow: no deeper state of its electron was found, and a hydrogen-like model with a calculated band mass of 0.15 free-electron masses binds it by roughly 0.018 eV. No negative state was found to be stable in the gap.", "Counting from the valence-band top, the study from r²SCAN's energies, in the same gap, has (+1/0) shallow, about 0.018 eV from the conduction-band bottom by a hydrogen-like model.", "At a charge of +1, it has 4 N at 1.74 to 1.83 Å, where Ga had 4 N at 1.92 to 2.01 Å.", "In HSE06 some of the charge is in a band at a charge of 0, so that state is left out.", "These further numbers aren't settled. A state at a charge of 0 isn't counted, since some of the charge is in a band. If it is counted, then by HSE06's own states, at +1 and 0, (+1/0) lies 0.74 eV inside the conduction band. The energy of so spread an electron depends on the cell. At its one k-point, the perfect crystal's lowest empty level lies 1.12 eV above the conduction-band bottom, and the electron gains up to 0.15 eV by exchange with itself."]}, "run_times": {"this_property": ["Our DFT code, r²SCAN single point (8 atoms, 96 k-points): 4 s on 4 vCPUs (AMD EPYC).", "Our DFT code, HSE06 single point with band energies (8 atoms, 225 k-points, bands at 1 k-point): 77 s on 16 vCPUs (AMD EPYC).", "Our DFT code, r²SCAN single point with band energies (8 atoms, 225 k-points, bands at 4 k-points): 9 s on 4 vCPUs (AMD EPYC).", "Our DFT code, r²SCAN DFPT Γ-point phonons, permittivity and Born charges with their ground state (8 atoms, 240 k-points, 1,080-point k-mesh for the density and further k-points of its own for the field's response): 61 s on 16 vCPUs (AMD EPYC).", "pydefect, finite-size charge corrections, 10 runs: 2 to 3 s each on 4 vCPUs (AMD EPYC), summing to 22 s.", "Its runs, timed or not, include those on the perfect crystal, and the semilocal search for the defect's structures."]}}